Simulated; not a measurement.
{"formula": "Co2P", "space_group": "Pm", "property": "a calculation that gave no result", "of": {"calculation": "magnetocrystalline anisotropy", "settings": {"functional": "r2SCAN", "self-consistent": false}}, "method": {"name": "magnetocrystalline anisotropy, for the crystal as relaxed in r²SCAN", "program": "dft"}, "notes": ["The remaining notes are on the crystal's structure and ground state.", "The crystal's structure is within 0.1 Å of space group P-6.", "r²SCAN puts the magnetic metals Cr, Fe and Co too low in energy beside many of their compounds, so one that has been made can seem unstable, most of all where that element is among its competing phases.", "A non-collinear magnetic order, of which none was calculated, may be lower.", "r²SCAN can give a metal moments that are too large, or that the real one lacks, and can choose the wrong order."], "caution": "The crystal's structure or ground state is in some doubt; see the notes after the results.", "structure": {"cell": {"a": 5.678, "b": 3.4, "c": 5.69, "beta": 119.65}, "sites": [["Co", "1a", 0, 0, 0], ["Co", "1a", 0.252, 0, 0.5182], ["Co", "1a", 0.5178, 0, 0.273], ["Co", "1b", 0.2833, 0.5, 0.8777], ["Co", "1b", 0.6391, 0.5, 0.6684], ["Co", "1b", 0.846, 0.5, 0.2411], ["P", "1a", 0.5895, 0, 0.9301], ["P", "1a", 0.9233, 0, 0.597], ["P", "1b", 0.2536, 0.5, 0.2601]], "relaxed_in": "r²SCAN", "starting_structure": "a calculated one from the Materials Project"}, "ground_state": {"method": "r²SCAN", "program": "dft", "energy_above_hull_meV_per_atom": 59, "magnetic_order": "antiferromagnetic"}, "notes_on_the_results": {"notes": ["The anisotropy is not settled, since the spins' response to spin–orbit coupling comes out unstable. An unstable response may be the method's fault, or the calculated collinear order may be no minimum.", "The remaining notes are on the crystal's structure and ground state.", "The crystal's relaxation began in space group P-62m with 9 atoms in the primitive cell, and didn't keep that symmetry.", "The crystal lies 59 meV per atom above another structure of this formula, one built by analogy with a form of Rh₂P, in space group Fm-3m.", "Another structure of this formula, a measured one (COD 9009202) in space group Pnma, lies 9 meV per atom below the crystal.", "The ground state's bands, in r²SCAN, touch or overlap only slightly, and that functional can close a real gap."]}, "run_times": {"this_calculation": ["r²SCAN single point with force-theorem magnetic anisotropy, stopped by an error, 3 runs (18 atoms, 192 k-points, spin-polarised): 2.6 to 6.0 min each on 16 vCPUs (AMD EPYC), summing to 12 min."]}}